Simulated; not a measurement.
{"formula": "C14H12CdN4O2S2", "space_group": "P-1", "property": "orbital make-up of the electronic states", "method": {"name": "r²SCAN+rVV10, with Löwdin's projections of the states", "program": "our DFT code", "known_error": "In our tests on 61 crystals, our DFT code and VASP agreed within 0.05 eV on a centre and 1 point on a share nine times in ten, but another choice of orbitals often changes a share by 10 to 60% of itself, and typically moves a centre by 0.1 eV, or by 0.3 for an early metal's d and 0.7 for a metal's p."}, "notes": ["Our DFT code projects the states on free atoms' orbitals, made orthogonal by Löwdin's method, and our own script averages over energy, so counts and shares are approximate.", "A shell's centre is the mean energy of the middle 80% of its filled states, over all its element's atoms, and its marks are the means around their 10% and 90% points. Its count includes its share of the bonds, so a formally empty shell has one too.", "In our tests against measurement (in arXiv:1505.05245 and arXiv:2007.11150), r²SCAN put the d states of Zn and Cd 1.6 to 3.2 eV too high.", "Energies are from the valence-band top, and states are counted down to −12 eV, or −17 for Cd 4d. A shell may have gaps between its marks, so its centre is a mean and needn't be a level. Weight in a distant band can pull a mark far out, and the centre too.", "The shares of the highest filled and the lowest empty state are means over any states that are degenerate with them. Those within 0.3 eV can differ, since a flatter band nearby can outweigh that state.", "The rest of the states lies in shells that aren't named, such as most elements' outer s, or in no orbital, as between the atoms. Most metals' empty p shells aren't projected on, so their neighbours' counts and shares take in part of that weight.", "The remaining notes are on the crystal's structure and ground state.", "In a crystal of molecules, the gap in r²SCAN+rVV10 was typically 35 to 45% narrower than by G₀W₀ in our tests."], "caution": "Some of these results are doubtful; see the notes after them.", "structure": {"cell": {"a": 8.351, "b": 9.727, "c": 10.595, "alpha": 101.21, "beta": 108.76, "gamma": 93.96}, "sites": [["Cd", "2i", 0.186, 0.1723, 0.4113], ["C", "2i", 0.0217, 0.7556, 0.8731], ["C", "2i", 0.1125, 0.3739, 0.209], ["C", "2i", 0.1252, 0.9836, 0.8781], ["C", "2i", 0.1297, 0.8718, 0.4654], ["C", "2i", 0.1477, 0.7554, 0.996], ["C", "2i", 0.2061, 0.518, 0.4398], ["C", "2i", 0.2599, 0.9903, 0.9981], ["C", "2i", 0.2707, 0.8747, 0.0578], ["C", "2i", 0.2638, 0.3337, 0.7353], ["C", "2i", 0.2896, 0.3389, 0.2133], ["C", "2i", 0.3682, 0.383, 0.1281], ["C", "2i", 0.3937, 0.7303, 0.7681], ["C", "2i", 0.4709, 0.6526, 0.8624], ["C", "2i", 0.483, 0.7729, 0.6891], ["O", "2i", 0.0854, 0.4911, 0.1556], ["O", "2i", 0.1011, 0.394, 0.3438], ["N", "2i", 0.0098, 0.8681, 0.8168], ["N", "2i", 0.0528, 0.8439, 0.5342], ["N", "2i", 0.1742, 0.3841, 0.791], ["N", "2i", 0.3616, 0.2608, 0.3014], ["H", "2i", 0.017, 0.4709, 0.8311], ["H", "2i", 0.1092, 0.0718, 0.8282], ["H", "2i", 0.1501, 0.6643, 0.041], ["H", "2i", 0.178, 0.6116, 0.3994], ["H", "2i", 0.1729, 0.5247, 0.5319], ["H", "2i", 0.3033, 0.443, 0.0559], ["H", "2i", 0.3541, 0.0841, 0.0428], ["H", "2i", 0.2667, 0.7575, 0.7544], ["H", "2i", 0.3418, 0.5085, 0.4632], ["H", "2i", 0.3752, 0.8757, 0.1509], ["H", "2i", 0.4056, 0.619, 0.9268], ["H", "2i", 0.43, 0.8357, 0.6155], ["S", "2i", 0.2428, 0.9058, 0.372], ["S", "2i", 0.3977, 0.2661, 0.6637]], "relaxed_in": "r²SCAN+rVV10", "starting_structure": "a measured one from the Crystallography Open Database"}, "values": {"filled_shells": {"Cd 4d": {"electrons_per_atom": 10.0, "centre_eV": -6.93, "lower_mark_eV": -7.5, "upper_mark_eV": -5.3}, "C 2p": {"electrons_per_atom": 2.7, "centre_eV": -4.97, "lower_mark_eV": -9.6, "upper_mark_eV": -1.6}, "O 2p": {"electrons_per_atom": 4.5, "centre_eV": -4.02, "lower_mark_eV": -8.6, "upper_mark_eV": -1.4}, "N 2p": {"electrons_per_atom": 3.7, "centre_eV": -3.63, "lower_mark_eV": -8.3, "upper_mark_eV": -0.6}, "H 1s": {"electrons_per_atom": 0.7, "centre_eV": -6.02, "lower_mark_eV": -10.5, "upper_mark_eV": -2.9}, "S 3p": {"electrons_per_atom": 4.4, "centre_eV": -1.96, "lower_mark_eV": -6.0, "upper_mark_eV": -0.1}}, "shares_within_0.3_eV_of_the_valence_band_top_percent": {"S 3p": 65, "N 2p": 26, "C 2p": 3, "Cd 4d": 2, "O 2p": 1, "the rest": 2}, "shares_within_0.3_eV_of_the_conduction_band_bottom_percent": {"C 2p": 66, "N 2p": 26, "O 2p": 1, "the rest": 6}, "shares_of_the_highest_filled_state_percent": {"S 3p": 70, "N 2p": 23, "C 2p": 2, "Cd 4d": 2, "O 2p": 1, "the rest": 1}, "shares_of_the_lowest_empty_state_percent": {"C 2p": 64, "N 2p": 27, "O 2p": 1, "the rest": 7}}, "ground_state": {"method": "r²SCAN+rVV10", "program": "our DFT code", "energy_above_hull_meV_per_atom": 262, "magnetic_order": "none"}, "notes_on_the_results": {"notes": ["What a shell has below the lowest energy that is counted, as in the 2s bands of N, O and F, is left out, so its count can be short. That limit may run through a band here, so the marks and centres of H 1s may depend on it.", "The remaining notes are on the crystal's structure and ground state.", "Its volume ends 6% smaller than in the measured structure from which it began. The calculation leaves out thermal and zero-point expansion."]}, "run_times": {"this_property": ["Our DFT code, r²SCAN+rVV10 single point with density of states (70 atoms, 36 k-points, 252-point k-mesh for the density of states): 5.5 min on 16 vCPUs (Intel Xeon)."]}}